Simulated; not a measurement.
{"formula": "Tl4Bi3SbSe8", "space_group": "R-3m", "property": "electric field gradients and quadrupole couplings", "method": {"name": "r²SCAN+rVV10", "program": "dft", "known_error": "In our tests on 74 crystals, 83 quadrupole couplings of various elements lay typically 10% from the measured ones, and within 25% four times in five, though small ones can be far off."}, "notes": ["The gradients are for atoms at rest. Vzz is the tensor's principal value of largest size. A coupling is the size of eQVzz/h, for the isotope's tabulated quadrupole moment Q (Stone, IAEA, INDC(NDS)-0833, 2021, and for Bi arXiv:2503.19488). A site's number counts its element's sites in the structure's order. The gradients are calculated with harder PAW data than usual, which can change the gradients at elements other than Bi by about a tenth.", "Spin–orbit coupling is left out, which can move the gradients at and beside Tl, Bi and Sb. In our tests it moved some heavy elements' by next to nothing, and Bi's in Bi₂Se₃ by over half.", "The remaining notes are on the crystal's structure and ground state.", "The ground state's two gaps alone don't show whether spin–orbit coupling has inverted the bands.", "Without spin–orbit coupling, the gap in r²SCAN+rVV10 of a compound of Pb, Bi or Po can be far wider than the real one, as it is in PbTe and Bi₂Te₃."], "values": {"sites": {"Tl1": {"Vzz_1e21_V_per_m2": -5.95, "asymmetry": 0.0}, "Tl2": {"Vzz_1e21_V_per_m2": -6.24, "asymmetry": 0.1}, "Bi": {"Vzz_1e21_V_per_m2": -0.44, "asymmetry": 0.19, "Vzz_axis": "at 45° to its shortest bond (to Se)", "isotope": "209Bi", "quadrupole_coupling_size_MHz": 4.52, "highest_NQR_line_MHz": 0.751}, "Sb": {"Vzz_1e21_V_per_m2": -0.39, "asymmetry": 0.0, "isotope": "121Sb", "quadrupole_coupling_size_MHz": 5.08, "highest_NQR_line_MHz": 1.53}, "Se1": {"Vzz_1e21_V_per_m2": 0.013, "asymmetry": 0.0}, "Se2": {"Vzz_1e21_V_per_m2": 2.59, "asymmetry": 0.03}}}, "structure": {"cell": {"a": 8.456, "c": 22.604}, "sites": [["Tl", "3a", 0, 0, 0], ["Tl", "9e", 0.5, 0, 0], ["Bi", "9d", 0.5, 0, 0.5], ["Sb", "3b", 0, 0, 0.5], ["Se", "6c", 0, 0, 0.2398], ["Se", "18h", 0.1642, 0.8358, 0.5723]], "relaxed_in": "r²SCAN+rVV10", "starting_structure": "a calculated one from the Alexandria database"}, "ground_state": {"method": "r²SCAN+rVV10", "program": "dft", "energy_above_hull_meV_per_atom": 2, "magnetic_order": "none"}, "notes_on_the_results": {"notes": ["By Löwdin's projections, Bi's p orbital along the axis of Vzz holds 0.77 electrons, and the two across it 0.76 each on average. These counts move charge from anions to cations, so they compare only between sites with like neighbours, and to about 0.03 electron. In our tests an imbalance of under 0.2 electron followed the gradient poorly."]}, "run_times": {"this_property": ["r²SCAN+rVV10 single point with electric field gradients (16 atoms, 108 k-points, 800 eV cutoff): 50 s on 16 vCPUs (Intel Xeon).", "r²SCAN+rVV10 single point (16 atoms, 108 k-points): 13 s on 16 vCPUs (Intel Xeon).", "Together these used 17 vCPU-minutes."]}}